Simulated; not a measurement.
{"formula": "In2GaVO6", "space_group": "R3", "property": "Bader charges", "method": {"name": "r²SCAN+U (U = 1 eV on V), with Bader's analysis of the density", "program": "our DFT code", "known_error": "In our tests on over 100 crystals, our DFT code's and VASP's mean charges of an element differed by 0.01 e in the median, and by about 0.3 e at most, in perchlorates, where our DFT code's match a calculation with all the electrons."}, "notes": ["A Bader charge is not an oxidation state: in a salt it's usually smaller, and in an alloy it also counts how the atoms share the space.", "Our own script averages the atoms' charges, and gives any maximum of the density on a bond between two like atoms of a non-metal or metalloid to those atoms.", "The remaining notes are on the crystal's structure and ground state.", "In our tests on oxides, the gap in r²SCAN with a U missed measured ones by 0.5 eV on average, and was about as often too wide as too narrow.", "r²SCAN+U can choose the wrong magnetic order, or give one to a crystal that really has none."], "values": {"mean_charges_e": {"In": 1.96, "Ga": 1.99, "V": 1.96, "O": -1.31}, "mean_basin_volumes_Å3": {"In": 11.8, "Ga": 7.2, "V": 8.0, "O": 12.1}}, "structure": {"cell": {"a": 5.274, "c": 13.899}, "sites": [["In", "3a", 0, 0, 0], ["In", "3a", 0, 0, 0.4988], ["Ga", "3a", 0, 0, 0.2159], ["V", "3a", 0, 0, 0.7142], ["O", "9b", 0.0523, 0.7046, 0.2823], ["O", "9b", 0.0551, 0.3538, 0.7838]], "relaxed_in": "r²SCAN+U (U = 1 eV on V)", "starting_structure": "a calculated one from the Alexandria database"}, "ground_state": {"method": "r²SCAN+U", "program": "our DFT code", "energy_above_hull_meV_per_atom": 51, "magnetic_order": "antiferromagnetic"}, "run_times": {"this_property": ["Our DFT code, r²SCAN+U single point with Bader charges (20 atoms, 256 k-points, spin-polarised): 1.9 min on 16 vCPUs (AMD EPYC)."]}}